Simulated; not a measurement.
{"formula": "BaAsS3", "space_group": "P2_1/c", "property": "electronic permittivity and Born charges", "method": {"name": "HSE06 perturbation theory, with the ions held, on the structure from r²SCAN+rVV10", "program": "dft", "known_error": "In our tests of HSE06 on 19 crystals without moments, the electronic permittivity was typically 2% from the measured one, and at worst 35% too low."}, "notes": ["The indices and the reflectance, at normal incidence, hold well below the gap and above the vibrations, and the polarisability is by Clausius and Mossotti's relation. A single permittivity is a mean over directions, and the single index and the reflectance follow from the mean electronic permittivity. The principal indices are listed lowest first, and the birefringence is their spread.", "Tensors have x along a and y in the plane of a and b, and a Born tensor is that of the atom at its site's listed position, with a row for each direction of the field. An element's sites are numbered in the structure's order.", "The structure's stability wasn't tested in HSE06.", "The remaining notes are on the crystal's structure and ground state.", "The gap in r²SCAN+rVV10 is typically 20 to 30% too narrow, by our tests."], "values": {"electronic_permittivity": 4.73, "refractive_index": 2.17, "principal_refractive_indices": [2.155, 2.169, 2.199], "birefringence": 0.043, "reflectance_below_the_gap": 0.137, "electronic_polarisability_Å3_per_formula_unit": 18.0, "electronic_permittivity_tensor": [[4.74, 0, -0.05], [0, 4.65, 0], [-0.05, 0, 4.8]], "born_charges_e": [{"site": "Ba", "mean": 2.65, "tensor": [[2.69, 0.07, -0.13], [0.13, 2.52, -0.19], [0.05, -0.37, 2.73]]}, {"site": "As", "mean": 2.01, "tensor": [[2.1, -0.2, -0.2], [-0.26, 1.91, -0.26], [-0.16, -0.16, 2.01]]}, {"site": "S1", "mean": -1.58, "tensor": [[-1.46, 0.32, 0.3], [0.41, -1.98, -0.11], [0.29, -0.14, -1.3]]}, {"site": "S2", "mean": -1.52, "tensor": [[-1.84, 0, 0.17], [-0.18, -1.17, 0.03], [-0.02, -0.19, -1.57]]}, {"site": "S3", "mean": -1.55, "tensor": [[-1.49, -0.05, -0.14], [-0.18, -1.29, 0.04], [-0.17, 0.37, -1.87]]}]}, "structure": {"cell": {"a": 6.866, "b": 7.967, "c": 11.944, "beta": 123.69}, "sites": [["Ba", "4e", 0.2004, 0.1068, 0.247], ["As", "4e", 0.1303, 0.6149, 0.0685], ["S", "4e", 0.1118, 0.1971, 0.95], ["S", "4e", 0.2972, 0.6976, 0.9698], ["S", "4e", 0.3517, 0.5114, 0.2665]], "relaxed_in": "r²SCAN+rVV10", "starting_structure": "a calculated one from the Alexandria database"}, "ground_state": {"method": "r²SCAN+rVV10", "program": "dft", "energy_above_hull_meV_per_atom": 5, "magnetic_order": "none"}, "run_times": {"this_property": ["HSE06 single point (20 atoms, 12 k-points): 20 s on 16 vCPUs (AMD EPYC).", "HSE06 DFPT permittivity and Born charges with their ground state (20 atoms, 12 k-points, further k-points of its own for the field's response): 94 s on 32 vCPUs (AMD EPYC).", "Together these used 55 vCPU-minutes."]}}